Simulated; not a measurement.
{"formula": "TaI2Br2", "space_group": "Immm", "property": "band gap", "method": {"name": "HSE06, without phonons or spin–orbit coupling, but for the values that name the coupling", "program": "dft", "known_error": "We have no test on such crystals, and in our tests on other compounds of early transition metals HSE06 was usually wider than the measured gap, mostly an edge of absorption, by 0.4 to 1.0 eV."}, "notes": ["HSE06's band edges were sought on its k-mesh, at points where the ground state's bands lie at or near their edges, and where its own levels pointed to a narrower gap. So a place that symmetry doesn't fix is usually taken from those bands, and is only rough.", "The change that spin–orbit coupling makes to the gap is from HSE06 made self-consistent with it.", "Coordinates of k are in the reciprocal axes of the conventional cell."], "structure": {"cell": {"a": 7.551, "b": 8.547, "c": 10.094}, "sites": [["Ta", "4e", 0.209, 0, 0], ["I", "4i", 0, 0, 0.2232], ["I", "4j", 0.5, 0, 0.1891], ["Br", "8n", 0.2371, 0.2879, 0]], "relaxed_in": "r²SCAN+rVV10", "starting_structure": "a calculated one, made by putting other elements into a structure from the Materials Project or the Crystallography Open Database and relaxing it with the learned potential PET-OMat"}, "values": {"band_gap_eV": 1.82, "gap_type": "indirect, but nearly direct", "valence_top_at": "zone-boundary point k = (0, 0.5, 0.5)", "conduction_bottom_at": "Γ", "least_direct_gap_eV": 1.84, "least_direct_gap_at": "near k = (0, 0.19, 0)", "band_gap_with_spin_orbit_eV": 1.75, "gap_type_with_spin_orbit": "direct, or nearly so", "least_direct_gap_with_spin_orbit_eV": 1.75}, "ground_state": {"method": "r²SCAN+rVV10", "program": "dft", "energy_above_hull_meV_per_atom": 0, "band_gap_eV": 1.2, "band_gap_with_spin_orbit_eV": 1.14, "magnetic_order": "none"}, "run_times": {"this_property": ["HSE06 single point with band energies, 2 runs (10 atoms): 14 s (16 k-points, bands at 3 k-points) and 16 s (4×4×4 k-mesh, bands at 1 k-point) on 16 vCPUs.", "HSE06+SOC single point with band energies (10 atoms, 16 k-points, bands at 3 k-points): 71 s on 16 vCPUs (AMD EPYC).", "Together these used 27 vCPU-minutes."]}}